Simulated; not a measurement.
{"series": "Adatoms on Cu(111) with Ag in a quarter of its top layer", "what_changes": "the adatom", "about": "These values are gathered from the members' own records, and the series may have further members that aren't given here. A pair of members is compared in the methods that have both. The methods disagree on it if two put it in opposite orders, each by more than any stated margin, and it's otherwise too close to tell if one is within that margin. Signs are counted likewise. A percentage is null where the mean size is within the margin. Agreement between methods doesn't show that they're right.", "quantities": [{"quantity": "barrier for hopping, in the easiest direction, in eV", "methods_and_checks": ["Plane-wave PAW in the DFT code. Sites and paths were searched on a learned potential that was corrected to each member's first method, and were converged in every semilocal one, while any hybrid's values are single points. A barrier for hopping is the highest saddle on the lowest route that was found from the adatom's lowest site to a copy of it, less that site's energy. On flat faces, mostly of metals, r²SCAN+rVV10's barriers have a median error of 26% against 87 measurements, which misses our mark of 20%. No strained, capped, alloyed or partly covered metal was among them."], "members": [{"member": "Co", "r²SCAN+rVV10": 0.46, "PBEsol": 0.523, "RPBE": 0.433}, {"member": "Cu", "r²SCAN+rVV10": 0.48, "PBEsol": 0.455, "RPBE": 0.396}, {"member": "Mo", "r²SCAN+rVV10": 0.345, "PBEsol": 0.398, "RPBE": 0.341}, {"member": "Ru", "r²SCAN+rVV10": 0.52, "PBEsol": 0.574, "RPBE": 0.534}, {"member": "W", "r²SCAN+rVV10": 0.49, "PBEsol": 0.509, "RPBE": 0.468}], "agreement": {"margin": 0.02, "all methods": {"on_each_member's_sign": {"agree": 5, "disagree": 0}, "on_each_pair's_order": {"agree": 7, "disagree": 0, "too_close_to_tell": 3}}, "PBEsol against r²SCAN+rVV10": {"on_each_member's_sign": {"agree": 5, "disagree": 0}, "on_each_pair's_order": {"agree": 7, "disagree": 0, "too_close_to_tell": 3}, "mean_difference": 0.0328, "mean_absolute_difference_as_percent_of_the_mean_size": 9.3, "mean_absolute_difference_in_changes_between_members_as_percent_of_their_mean_size": 55.5}, "RPBE against r²SCAN+rVV10": {"on_each_member's_sign": {"agree": 5, "disagree": 0}, "on_each_pair's_order": {"agree": 8, "disagree": 0, "too_close_to_tell": 2}, "mean_difference": -0.0246, "mean_absolute_difference_as_percent_of_the_mean_size": 6.6, "mean_absolute_difference_in_changes_between_members_as_percent_of_their_mean_size": 57.6}}}, {"quantity": "adsorption energy, in eV", "methods_and_checks": ["Plane-wave PAW in the DFT code. Sites and paths were searched on a learned potential that was corrected to each member's first method, and were converged in every semilocal one, while any hybrid's values are single points. An adsorption energy is from the clean slab and the free atom, and is negative where the atom binds. Against 26 measured adsorption energies of metal atoms, nearly all on metals, r²SCAN+rVV10's median error is 26% (0.53 eV; always guessing the measured median gives 15%), and it binds too strongly in 21. That misses our mark of 10%."], "members": [{"member": "Co", "r²SCAN+rVV10": -3.316, "PBEsol": -3.48, "RPBE": -2.54}, {"member": "Cu", "r²SCAN+rVV10": -3.348, "PBEsol": -3.244, "RPBE": -2.44}, {"member": "Mo", "r²SCAN+rVV10": -2.741, "PBEsol": -3.083, "RPBE": -2.212}, {"member": "Ru", "r²SCAN+rVV10": -3.688, "PBEsol": -4.13, "RPBE": -2.958}, {"member": "W", "r²SCAN+rVV10": -3.395, "PBEsol": -3.824, "RPBE": -2.826}], "agreement": {"margin": 0.02, "all methods": {"on_each_member's_sign": {"agree": 5, "disagree": 0}, "on_each_pair's_order": {"agree": 9, "disagree": 1}}, "PBEsol against r²SCAN+rVV10": {"on_each_member's_sign": {"agree": 5, "disagree": 0}, "on_each_pair's_order": {"agree": 9, "disagree": 1}, "mean_difference": -0.255, "mean_absolute_difference_as_percent_of_the_mean_size": 9.0, "mean_absolute_difference_in_changes_between_members_as_percent_of_their_mean_size": 68.8}, "RPBE against r²SCAN+rVV10": {"on_each_member's_sign": {"agree": 5, "disagree": 0}, "on_each_pair's_order": {"agree": 9, "disagree": 1}, "mean_difference": 0.702, "mean_absolute_difference_as_percent_of_the_mean_size": 21.3, "mean_absolute_difference_in_changes_between_members_as_percent_of_their_mean_size": 48.9}}}, {"quantity": "barrier for exchange with a surface atom, in eV", "methods_and_checks": ["Plane-wave PAW in the DFT code. Sites and paths were searched on a learned potential that was corrected to each member's first method, and were converged in every semilocal one, while any hybrid's values are single points. In an exchange the adatom takes a surface atom's place, and that atom becomes the adatom. On flat faces, mostly of metals, r²SCAN+rVV10's barriers have a median error of 26% against 87 measurements, which misses our mark of 20%. No strained, capped, alloyed or partly covered metal was among them."], "members": [{"member": "Cu", "r²SCAN+rVV10": 1.045, "PBEsol": 1.084, "RPBE": 0.875}, {"member": "Ru", "r²SCAN+rVV10": 1.063, "PBEsol": 0.879, "RPBE": 0.774}, {"member": "W", "r²SCAN+rVV10": 0.839, "PBEsol": 0.776, "RPBE": 0.659}], "agreement": {"margin": 0.02, "all methods": {"on_each_member's_sign": {"agree": 3, "disagree": 0}, "on_each_pair's_order": {"agree": 2, "disagree": 0, "too_close_to_tell": 1}}, "PBEsol against r²SCAN+rVV10": {"on_each_member's_sign": {"agree": 3, "disagree": 0}, "on_each_pair's_order": {"agree": 2, "disagree": 0, "too_close_to_tell": 1}, "mean_difference": -0.0693, "mean_absolute_difference_as_percent_of_the_mean_size": 9.7, "mean_absolute_difference_in_changes_between_members_as_percent_of_their_mean_size": 99.6}, "RPBE against r²SCAN+rVV10": {"on_each_member's_sign": {"agree": 3, "disagree": 0}, "on_each_pair's_order": {"agree": 2, "disagree": 0, "too_close_to_tell": 1}, "mean_difference": -0.213, "mean_absolute_difference_as_percent_of_the_mean_size": 21.7, "mean_absolute_difference_in_changes_between_members_as_percent_of_their_mean_size": 53.1}}}]}